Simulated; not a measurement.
{"formula": "Ce5Gd2O13", "space_group": "R3m", "property": "relaxed structure and formation energy", "method": {"name": "r²SCAN", "program": "dft", "known_error": "On oxides and halides in our tests, it missed measured formation enthalpies by 0.07 eV per atom and volumes by 1% on average."}, "notes": ["A learned potential took the relaxation's first steps, and DFT finished it. No distortion of lower symmetry was looked for, except any that an order of spins or orbitals brings, so the crystal may be unstable against one.", "The hull is built from a list of measured and predicted phases of these elements, in the same method. Most of those were relaxed by a learned potential and then loosely by DFT, which in a few left the potential's cell as it was.", "A label such as Ce1 counts that element's sites, in the structure's order.", "The formation energy is relative to fcc Ce, ferromagnetic hcp Gd and O₂ molecules.", "Our list of phases has no other structure of this formula, so none was compared.", "The relaxed crystal is itself among the listed phases, one from the Materials Project.", "Its gap is called direct or indirect in the zone of the magnetic cell, which is twice as large as the crystal's primitive cell and folds its bands.", "The gap in r²SCAN is typically 20 to 30% too narrow, by our tests.", "r²SCAN can choose the wrong magnetic order, or give one to a crystal that really has none."], "caution": "Some of these results are doubtful; see the notes after them.", "values": {"formation_energy_eV_per_atom": -3.68, "energy_above_hull_meV_per_atom": 38, "cohesive_energy_eV_per_atom": 6.92, "band_gap_eV": 1.54, "gap_is_direct": false, "least_direct_gap_eV": 1.56, "density_g_per_cm3": 7.21, "volume_Å3_per_atom": 14.08, "magnetic_order": "antiferromagnetic", "kind_of_order_is_decided_in_this_method": false, "net_moment_μB_per_formula_unit": 0.0, "dimensions_of_bonding": 3, "is_polar": true, "nearest_neighbours_Å": {"Gd–O": 2.14, "Ce–O": 2.29}, "neighbours": {"Ce1, Ce3, Ce4 and Ce5": "8 O at 2.31 to 2.43 Å [CeO₈ cube]", "Ce2": "8 O (7 at 2.29 to 2.35 and 1 at 2.74 Å) [CeO₈ cube]", "Gd1": "7 O (1 at 2.30, 3 at 2.32 and 3 at 2.54 Å)", "Gd2": "5 O (1 at 2.14, 3 at 2.25 and 1 at 2.36 Å) [GdO₅ trigonal bipyramid]", "O1, O2, O5, O6, O7, O9, O10 and O13": "4 Ce at 2.29 to 2.43 Å", "O3": "3 Gd at 2.25 Å and 1 Ce at 2.74 Å", "O4": "3 Gd at 2.32 Å and 1 Ce at 2.32 Å", "O8": "1 Gd at 2.30 Å and 3 Ce at 2.32 Å", "O11": "3 Ce at 2.35 Å and 1 Gd at 2.36 Å", "O12": "4 Gd (1 at 2.14 and 3 at 2.54 Å)"}, "shortest_distances_of_other_pairs_Å": {"Ce–Gd": 3.74, "Ce–Ce": 3.83, "Gd–Gd": 3.83}, "lowest_mixture_of_other_formulas": [{"formula": "CeO2", "space_group": "Fm-3m", "share_of_atoms": 0.75, "formation_energy_eV_per_atom": -3.718, "structure_is_from": "the Materials Project"}, {"formula": "Gd2O3", "space_group": "Ia-3", "share_of_atoms": 0.25, "formation_energy_eV_per_atom": -3.722, "structure_is_from": "the Materials Project"}], "energy_above_that_mixture_meV_per_atom": 38}, "structure": {"cell": {"a": 3.825, "c": 66.673}, "sites": [["Ce", "3a", 0, 0, 0], ["Ce", "3a", 0, 0, 0.142], ["Ce", "3a", 0, 0, 0.286], ["Ce", "3a", 0, 0, 0.4281], ["Ce", "3a", 0, 0, 0.7141], ["Gd", "3a", 0, 0, 0.574], ["Gd", "3a", 0, 0, 0.8563], ["O", "3a", 0, 0, 0.0364], ["O", "3a", 0, 0, 0.1076], ["O", "3a", 0, 0, 0.1831], ["O", "3a", 0, 0, 0.2511], ["O", "3a", 0, 0, 0.3223], ["O", "3a", 0, 0, 0.3935], ["O", "3a", 0, 0, 0.4643], ["O", "3a", 0, 0, 0.6084], ["O", "3a", 0, 0, 0.6794], ["O", "3a", 0, 0, 0.7505], ["O", "3a", 0, 0, 0.8209], ["O", "3a", 0, 0, 0.8884], ["O", "3a", 0, 0, 0.9654]], "relaxed_in": "r²SCAN", "before_relaxation": {"source": "a calculated one from the Materials Project", "space_group": "R3m", "cell": {"a": 3.844, "c": 66.905}, "sites": [["Ce", "3a", 0, 0, 0], ["Ce", "3a", 0, 0, 0.1425], ["Ce", "3a", 0, 0, 0.2859], ["Ce", "3a", 0, 0, 0.4285], ["Ce", "3a", 0, 0, 0.7142], ["Gd", "3a", 0, 0, 0.5741], ["Gd", "3a", 0, 0, 0.8566], ["O", "3a", 0, 0, 0.0365], ["O", "3a", 0, 0, 0.108], ["O", "3a", 0, 0, 0.1834], ["O", "3a", 0, 0, 0.2512], ["O", "3a", 0, 0, 0.3223], ["O", "3a", 0, 0, 0.3937], ["O", "3a", 0, 0, 0.4648], ["O", "3a", 0, 0, 0.6084], ["O", "3a", 0, 0, 0.6794], ["O", "3a", 0, 0, 0.7508], ["O", "3a", 0, 0, 0.8214], ["O", "3a", 0, 0, 0.8887], ["O", "3a", 0, 0, 0.9653]]}}, "notes_on_the_results": {"notes": ["Through their 8 O, Ce1, Ce4 and Ce5 each share edges with 12 Ce. Through their 8 O, Ce2 and Ce3 each share edges with 9 Ce and 3 Gd. Through its 7 O, Gd1 shares edges with 3 Ce and 6 Gd, and corners with 3 Gd. Through its 5 O, Gd2 shares edges with 3 Ce, and corners with 9 Gd (Gd–O–Gd 116 to 120°).", "The magnetic order is undecided, since the lowest states are too close to rank with confidence."]}, "run_times": {"relaxation_and_ground_state": ["r²SCAN single point, 12 runs (spin-polarised): from 31 s (20 atoms, 25 k-points, light settings) to 12 min (40 atoms, 64 k-points, light settings) on 4 vCPUs, summing to 45 min.", "r²SCAN single point, 6 runs (spin-polarised): from 53 s (20 atoms, 169 k-points) to 28 min (80 atoms, 64 k-points, light settings) on 16 vCPUs (AMD EPYC), summing to 35 min.", "r²SCAN relaxation (20 atoms, 49 k-points, spin-polarised, 8 steps): 3.5 min on 4 vCPUs (Intel Xeon 6975P-C).", "r²SCAN single point with band energies, 2 runs (40 atoms, 100 k-points, spin-polarised): 3.7 min (bands at 64 k-points) and 4.3 min (bands at 69 k-points) on 16 vCPUs (AMD EPYC).", "Together these used 15 vCPU-hours."]}}